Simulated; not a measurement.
{"formula": "Sc2PdSn2", "space_group": "C2/m", "property": "relaxed structure and formation energy", "method": {"name": "r²SCAN", "program": "dft", "known_error": "On alloys and other crystals with few anions or none in our tests, it missed measured formation enthalpies by 0.05 eV per atom and volumes by 1.5% on average. Its competing phases and elements may have used any of our builds. Put on one zero, their energies agreed within 0.13 meV per atom in nine of ten, but about one magnetic run in fifty ended in another state."}, "notes": ["The values with spin–orbit coupling rest on a further run, with no atom moved and the spins started along c. All the others leave it out.", "The hull is built from a list of measured and predicted phases of these elements, in the same method. Most of those were relaxed by a learned potential and then loosely by DFT, which in a few left the potential's cell as it was.", "In our tests the cohesive energies of 22 transition metals missed by 0.4 eV per atom on average, and a compound carries its elements' errors in proportion.", "The states at the Fermi level are averaged over about 0.1 eV.", "A label such as Sc1 counts that element's sites, in the structure's order.", "The formation energy is relative to hcp Sc (ferromagnetic in r²SCAN, unlike the real metal; the moments lower that metal by about 40 meV per Sc atom), fcc Pd (ferromagnetic in r²SCAN, unlike the real metal; the moments lower that metal by about 10 meV per Pd atom) and grey Sn.", "Our list of phases has no other structure of this formula, so none was compared.", "r²SCAN puts grey tin, the reference for Sn, about 0.1 eV per atom too far below white tin, the metal (against the real difference in Mehl et al., arXiv:2010.07168). So a metal's formation energy can be about 0.1 eV too high for each Sn atom, as our fit to measured intermetallics also finds, with a wide scatter. That changes its energy above the hull only where elemental Sn is a competing phase."], "caution": "Some of these results are doubtful; see the notes after them.", "values": {"formation_energy_eV_per_atom": -0.746, "energy_above_hull_meV_per_atom": 60, "cohesive_energy_eV_per_atom": 4.48, "band_gap_eV": 0.0, "states_at_fermi_level_per_eV_per_atom": 0.61, "unenhanced_sommerfeld_coefficient_mJ_per_K2_per_mol_of_atoms": 1.44, "density_g_per_cm3": 6.65, "volume_Å3_per_atom": 21.68, "magnetic_order": "ferromagnetic", "kind_of_order_is_decided_in_this_method": false, "net_moment_μB_per_formula_unit": 0.27, "formation_energy_with_spin_orbit_eV_per_atom": -0.745, "band_gap_with_spin_orbit_eV": 0.0, "states_at_fermi_level_with_spin_orbit_per_eV_per_atom": 0.61, "dimensions_of_bonding": 3, "is_polar": false, "nearest_neighbours_Å": {"Pd–Sn": 2.61, "Sc–Sn": 2.97}, "neighbours": {"Sc1": "7 Sn at 3.01 to 3.30 Å, 4 Pd (2 at 3.02, 1 at 3.22 and 1 at 3.43 Å) and 2 Sc at 3.40 and 3.54 Å", "Sc2": "6 Sn at 2.97 to 3.20 Å, 2 Pd at 3.10 Å and 2 Sc at 3.35 and 3.40 Å", "Pd": "4 Sn (2 at 2.61, 1 at 2.67 and 1 at 2.79 Å) and 6 Sc at 3.02 to 3.43 Å", "Sn1": "3 Pd (2 at 2.61 and 1 at 2.79 Å), 1 Sn at 2.85 Å and 6 Sc at 3.01 to 3.30 Å", "Sn2": "1 Pd at 2.67 Å, 1 Sn at 2.94 Å and 7 Sc at 2.97 to 3.20 Å"}, "shortest_distances_of_other_pairs_Å": {"Pd–Pd": 3.83}, "lowest_mixture_of_other_formulas": [{"formula": "ScPdSn", "space_group": "P-62c", "share_of_atoms": 0.6, "formation_energy_eV_per_atom": -0.879, "structure_is_from": "the Materials Project"}, {"formula": "ScSn", "space_group": "I4_1/amd", "share_of_atoms": 0.4, "formation_energy_eV_per_atom": -0.695, "structure_is_by_analogy": true}], "energy_above_that_mixture_meV_per_atom": 60}, "structure": {"cell": {"a": 10.589, "b": 4.394, "c": 10.305, "beta": 115.29}, "sites": [["Sc", "4i", -0.0125, 0, 0.1659], ["Sc", "4i", 0.1714, 0, 0.6088], ["Pd", "4i", 0.2911, 0, 0.1653], ["Sn", "4i", 0.3515, 0, 0.9273], ["Sn", "4i", 0.4546, 0, 0.6164]], "relaxed_in": "r²SCAN", "before_relaxation": {"source": "a guess, made by putting other elements into a known structure and scaling its cell", "space_group": "C2/m", "cell": {"a": 10.51, "b": 4.304, "c": 10.561, "beta": 116.68}, "sites": [["Sc", "4i", 0.0048, 0, 0.1713], ["Sc", "4i", 0.1832, 0, 0.6213], ["Pd", "4i", 0.282, 0, 0.1714], ["Sn", "4i", 0.3398, 0, 0.945], ["Sn", "4i", 0.4678, 0, 0.6199]]}}, "notes_on_the_results": {"notes": ["DFT reaches this structure both by itself and after a learned potential has taken the relaxation's first steps. No distortion of lower symmetry was looked for, except any that an order of spins or orbitals brings, so the crystal may be unstable against one.", "The magnetic order is undecided, since the lowest states are too close to rank with confidence. DFT often gives a metal weak moments that the real one lacks, so this one's may not be real."]}, "run_times": {"relaxation_and_ground_state": ["The learned potential PET-MAD, first guess at the structure, which DFT may not use (10 atoms): 9 s on 4 vCPUs (AMD EPYC).", "r²SCAN single point, 3 runs (10 atoms): from 19 s (192 k-points, light settings) to 27 s (48 k-points, spin-polarised) on 4 vCPUs (Intel Xeon), summing to 69 s.", "r²SCAN single point, 10 runs: from 10 s (10 atoms, 162 k-points, spin-polarised, light settings) to 54 s (20 atoms, 96 k-points, spin-polarised, light settings) on 16 vCPUs (Intel Xeon), summing to 4.7 min.", "r²SCAN relaxation, 2 runs (10 atoms, spin-polarised, 6 steps): 27 s (100 k-points) and 47 s (200 k-points) on 16 vCPUs (Intel Xeon).", "r²SCAN single point with band energies (10 atoms, 480 k-points, bands at 283 k-points, spin-polarised): 87 s on 16 vCPUs (Intel Xeon).", "r²SCAN single point with density of states (10 atoms, 100 k-points, 800-point k-mesh for the density of states, spin-polarised): 33 s on 16 vCPUs (Intel Xeon).", "r²SCAN+SOC single point with density of states (10 atoms, 100 k-points, 800-point k-mesh for the density of states): 1.9 min on 16 vCPUs (Intel Xeon).", "Together these used 2.7 vCPU-hours."]}}